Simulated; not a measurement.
{"formula": "Ba8SrCa2", "space_group": "C2/m", "property": "electric field gradients and quadrupole couplings", "method": {"name": "r²SCAN", "program": "dft", "known_error": "In our tests on 74 crystals, none a known magnet or with a U, 83 quadrupole couplings lay typically 10% from the measured ones, but small ones can be far off, and in four salts with nearly degenerate d orbitals Fe's Mössbauer splittings were mostly 1.6 to 3 times too large."}, "notes": ["The gradients are for atoms at rest. Vzz is the tensor's principal value of largest size. A coupling is the size of eQVzz/h, for the isotope's tabulated quadrupole moment Q (Stone, IAEA, INDC(NDS)-0833, 2021). A site's number counts its element's sites in the structure's order.", "The gradients are those of the magnetic state, whose order, uneven filling of the orbitals or slight distortion can give a site a gradient or an asymmetry that the structure's symmetry forbids. Where it makes a site's atoms differ, the largest is given. An NQR line leaves out the hyperfine field of that order, which would split it."], "caution": "Some of these results are doubtful; see the notes after them.", "structure": {"cell": {"a": 26.018, "b": 4.813, "c": 11.261, "beta": 105.02}, "sites": [["Ba", "4i", 0.1077, 0, 0.4675], ["Ba", "4i", 0.186, 0, 0.8797], ["Ba", "4i", 0.3613, 0, 0.8299], ["Ba", "4i", 0.4618, 0, 0.2826], ["Sr", "2a", 0, 0, 0], ["Ca", "4i", 0.2597, 0, 0.3735]], "relaxed_in": "r²SCAN", "starting_structure": "a calculated one from the Alexandria database"}, "values": {"sites": {"Ba1": {"Vzz_1e21_V_per_m2": 2.34, "asymmetry": 0.09, "Vzz_axis": "along c", "isotope": "137Ba", "quadrupole_coupling_size_MHz": 13.4, "highest_NQR_line_MHz": 6.69}, "Ba2": {"Vzz_1e21_V_per_m2": 1.73, "asymmetry": 0.52, "isotope": "137Ba", "quadrupole_coupling_size_MHz": 9.86, "highest_NQR_line_MHz": 5.15}, "Ba3": {"Vzz_1e21_V_per_m2": 2.27, "asymmetry": 0.33, "isotope": "137Ba", "quadrupole_coupling_size_MHz": 12.9, "highest_NQR_line_MHz": 6.58}, "Ba4": {"Vzz_1e21_V_per_m2": 2.08, "asymmetry": 0.62, "isotope": "137Ba", "quadrupole_coupling_size_MHz": 11.9, "highest_NQR_line_MHz": 6.3}, "Sr": {"Vzz_1e21_V_per_m2": 0.87, "asymmetry": 0.31, "isotope": "87Sr", "quadrupole_coupling_size_MHz": 6.42, "highest_NQR_line_MHz": 1.06}, "Ca": {"Vzz_1e21_V_per_m2": 0.52, "asymmetry": 0.0, "isotope": "43Ca", "quadrupole_coupling_size_MHz": 0.515, "highest_NQR_line_MHz": 0.11}}}, "ground_state": {"method": "r²SCAN", "program": "dft", "energy_above_hull_meV_per_atom": 4, "magnetic_order": "ferrimagnetic"}, "notes_on_the_results": {"notes": ["At Sr and Ca, a coarser mesh of k-points may change the gradient by up to a quarter, or by 0.04 × 10²¹ V/m² where it is small.", "The remaining notes are on the crystal's structure and ground state.", "DFT often gives a metal weak moments that the real one lacks, so this one's may not be real."]}, "run_times": {"this_property": ["r²SCAN single point with electric field gradients (11 atoms, 360 k-points, spin-polarised): 19 min on 32 vCPUs (AMD EPYC).", "r²SCAN single point with electric field gradients (11 atoms, 150 k-points, spin-polarised): 12 min on 16 vCPUs (AMD EPYC).", "Together these used 13 vCPU-hours."]}}